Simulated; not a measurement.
{"property": "hyperfine couplings of a paramagnetic defect, as ESR and ENDOR would see them", "host": "monoclinic HfO₂", "formula": "HfO2", "defect": "Sn on a site of Hf next to Sn on a site of Hf", "symbol": "Sn_Hf–Sn_Hf", "charge": 1, "spin_S": "1/2", "method": "Every coupling is calculated by DFT, and not measured, in the plane-wave PAW program VASP 6.6.1 (a patched build), with the tensors as in Szász, Hornos, Marsman and Gali (Phys. Rev. B 88, 075202). Each is under its method's name: the screened hybrid HSE06; DD-PBE0, an unscreened hybrid with a share of 1/ε∞ = 0.22 of exact exchange (with ε∞ from r²SCAN in our DFT code); the meta-GGA r²SCAN; or the GGA PBEsol. With less exact exchange a trapped carrier tends to spread further. The cell has 144 sites, on r²SCAN's lattice from our DFT code, with the Γ point alone, a cutoff of 400 eV and the PAW files Hf_sv, O and Sn_d_GW. The starting structure and the spin came from an earlier search over sites, shapes and spins, in r²SCAN and HSE06 in our DFT code. HSE06 relaxed it at that spin, aiming at forces under 0.05 eV/Å. Each method was then made self-consistent at that one structure and spin, from HSE06's orbitals. The contact term includes VASP's perturbative term for the core's polarisation at O, which VASP finds with a GGA's potential in every method. It leaves out the frozen core's polarisation at Hf and Sn. No quadrupole coupling is given for Hf, as the field gradient there depends too much on the PAW file or on spin–orbit coupling. The calculation is scalar-relativistic, with no spin–orbit coupling, and so has no g shift and no orbital term. It has no vibrations either. Nuclear spins, moments and abundances are from EasySpin's table, after Stone (IAEA INDC(NDS)-0658 and 0650).", "lab_check": "For nuclei other than transition-metal guests' own, the method passed its check against 73 measured couplings of 45 centres: HSE06's median error in a coupling's size was 7%, with 65 within 30%. DD-PBE0's was 7%, r²SCAN's 10% and PBEsol's 19%. HSE06's median error in 16 measured quadrupole couplings' sizes was 8%, and 58 of 71 centres had the point group of their source's model. Signs weren't checked, and many of the measured values were read from abstracts or from others' tables. Another 8 measured centres have no finished calculation.", "known_error": "In tests in HSE06 on a few centres, the largest coupling of the atom with the most spin changed by up to 7% in a cell twice as large (5 centres, in SiC, AlN, Si₃N₄ and HfO₂), by up to 3% with a higher cutoff and finer grids (9 centres), and by under 1% when relaxed further (10). In the first two of those tests, weaker couplings changed by up to 11% and 6%. All of those were at the Γ point. For five more centres in smaller cells of InGaZnO₄, In₂O₃ and ZnO, three of them at a mean-value point, the higher cutoff and finer grids changed none by over 4%. In narrower gaps the spin reaches further, and the errors are larger: for Se⁺ in Si, in PBEsol, 512 sites on a mesh changed the nearest Si's coupling by about 20%, and a weaker one by over a factor of two. Each PAW file was tested on a few small radicals or free ions, against all-electron X2C in PySCF in the same functional, with the coupling's operator by our own code. Each isotope below has VASP's error in a for the worst test with s-like spin, and for the worst with pure p or d spin, whose a comes from polarisation alone, where there was such a test. Those errors are percentages of the all-electron HSE06 value, and a positive one lies on the side away from zero. With p or d spin, much of r²SCAN's and PBEsol's difference from HSE06 in a is this error in the core's treatment, so b and the atoms' spins compare the functionals more fairly. The field gradients weren't tested in that way. Quadrupole couplings of B, Zn, Ga, Ge and In may be somewhat off. Searching 61 defects again, with three times the random moves, found a lower state at 7 of their 183 stable charges (4%).", "definitions": "Couplings are for H = S·A·I, with the state's whole spin S, and include the sign of the isotope's magnetic moment. The isotropic part a is the contact term. The axial part b is half of the dipolar principal value of largest size, so an axial tensor has a + 2b along its axis and a − b across it. At g = 2, 28.0 MHz splits a line by 1 mT. Vzz is the electric field gradient's principal value of largest size, and η is |Vxx − Vyy|/|Vzz|. In the methods other than HSE06, b and Vzz are from the principal values whose axes lie nearest to HSE06's. An atom's spin is the net spin, in electrons, of all the space that is nearer to it than to any other atom, so a vacancy's is shared among its neighbours. The parts by angular momentum are those within its PAW sphere, which misses much of a diffuse orbital and can take in some of a neighbour's. Places are in Å from the defect's middle. They and the axes are in the Cartesian frame of the primitive cell below. A small v is a vacancy.", "structure_in_HSE06": {"in_words": "One Sn lies on a 7-fold site of Hf, with 7 O at 2.03 to 2.47 Å. One Sn lies on a 7-fold site of Hf, with 7 O at 2.03 to 2.36 Å. Those two atoms are 3.49 Å apart.", "atoms_as_element_x_y_z_spin": ["Sn -0.17 -1.16 1.29 0.00", "Sn 0.17 1.16 -1.30 -0.01", "O 1.54 -2.23 1.56 0.00", "O 1.95 2.11 -1.08 0.02", "O 0.98 0.31 0.44 0.04", "O -0.45 2.50 -2.76 0.00", "O -1.39 0.03 -0.49 0.00", "O -0.87 -2.50 -0.15 0.00", "O 0.58 -0.43 3.12 0.00", "O -1.74 -0.03 2.17 0.00", "O -0.86 2.63 -0.15 0.00", "O 1.47 -0.36 -2.13 0.80", "O -1.28 -2.66 2.45 0.00", "O -0.87 -0.03 -3.05 0.00"]}, "spin_on_all_atoms_by_element": {"HSE06": {"Hf": -0.03, "O": 1.04, "Sn": -0.01}, "DD-PBE0": {"Hf": -0.03, "O": 1.04, "Sn": -0.01}, "r²SCAN": {"Hf": -0.04, "O": 1.05, "Sn": -0.01}, "PBEsol": {"Hf": -0.04, "O": 1.05, "Sn": -0.01}}, "isotopes": {"¹¹⁹Sn": {"I": "1/2", "γ/2π_MHz/T": -15.966, "natural_abundance_percent": 8.59, "tests_on_radicals": {"with s-like spin": {"all_electron_a_in_HSE06_MHz": -4108, "VASP's_error_percent": {"HSE06": -2, "r²SCAN": -3, "PBEsol": 4}}, "with pure p spin": {"all_electron_a_in_HSE06_MHz": -1134, "VASP's_error_percent": {"HSE06": -9, "r²SCAN": -22, "PBEsol": 8}}, "VASP's_error_in_b_in_HSE06_percent": 0}}, "¹⁷O": {"I": "5/2", "γ/2π_MHz/T": -5.774, "Q_barn": -0.0256, "natural_abundance_percent": 0.038, "tests_on_radicals": {"with s-like spin": {"all_electron_a_in_HSE06_MHz": -275, "VASP's_error_percent": {"HSE06": 3, "r²SCAN": 15, "PBEsol": 6}}, "with pure p spin": {"all_electron_a_in_HSE06_MHz": -58.8, "VASP's_error_percent": {"HSE06": 5, "r²SCAN": 69, "PBEsol": 19}}, "VASP's_error_in_b_in_HSE06_percent": 2}}, "¹⁷⁷Hf": {"I": "7/2", "γ/2π_MHz/T": 1.728, "Q_barn": 3.37, "natural_abundance_percent": 18.6, "tests_on_radicals": {"with pure d spin": "none", "with s-like spin": {"all_electron_a_in_HSE06_MHz": 511, "VASP's_error_percent": {"HSE06": 10, "r²SCAN": 10, "PBEsol": 12}}, "VASP's_error_in_b_in_HSE06_percent": -7}}}, "about_the_shells": "No symmetry was imposed on the runs. The approximate point group has those of the crystal's operations that keep the nearby atoms within 0.07 Å (0.2 Å in a flexible network, if its bonds match), and the main spins and their couplings within 15%, in HSE06 or on a mesh if one was run. Spins and tensors are averaged over it, since the supercell and its k-point often have less symmetry than the defect. Where they split like nuclei by more than that, the group found is too low. A shell is the nuclei of one element that lie about as far from the defect's middle and whose principal values match within about 5% of the largest, by symmetry or by chance. Its values are their mean, and its place, neighbours and axis are those of one of them. Only the defect's own atoms, those with the most spin and the most strongly coupled are given, and none that lies nearly as close to the defect's image in the next cell. The values are for one frozen structure, whose spin can be gathered on fewer atoms than ESR finds. A real centre that hops or tunnels between like distortions shows their average, and one on another of the host's sites may differ.", "approximate_point_group": "C1", "shells": [{"nucleus": "¹¹⁹Sn", "count": 1, "role": "the defect's own", "place_Å": "0.17 1.16 -1.29", "from_the_nearest_atom_with_the_most_spin_Å": 2.17, "neighbours": "7 O at 2.03 to 2.36 Å", "spin_on_each_atom": {"HSE06": -0.006, "DD-PBE0": -0.006, "r²SCAN": -0.006, "PBEsol": -0.005}, "spin_in_its_sphere_in_HSE06": {"s": -0.003, "p": -0.006, "d": -0.002, "f": 0.001}, "isotropic_a_MHz": {"HSE06": 123, "DD-PBE0": 125, "r²SCAN": 139, "PBEsol": 133}, "axial_b_MHz": {"HSE06": 5.13, "DD-PBE0": 4.96, "r²SCAN": 4.63, "PBEsol": 3.25}, "principal_values_in_HSE06_MHz": [134, 120, 116], "axis_of_b_in_HSE06": "-0.55 0.74 0.39"}, {"nucleus": "¹¹⁹Sn", "count": 1, "role": "the defect's own", "place_Å": "-0.17 -1.16 1.29", "from_the_nearest_atom_with_the_most_spin_Å": 3.88, "neighbours": "6 O at 2.03 to 2.20 Å", "spin_on_each_atom": {"HSE06": -0.001, "DD-PBE0": -0.001, "r²SCAN": -0.001, "PBEsol": -0.001}, "spin_in_its_sphere_in_HSE06": {"p": -0.001}, "isotropic_a_MHz": {"HSE06": 16.6, "DD-PBE0": 18.0, "r²SCAN": 33.4, "PBEsol": 35.0}, "axial_b_MHz": {"HSE06": 0.44, "DD-PBE0": 0.45, "r²SCAN": 0.68, "PBEsol": 0.54}, "principal_values_in_HSE06_MHz": [17.5, 16.4, 16.0], "axis_of_b_in_HSE06": "0.23 0.96 -0.13"}, {"nucleus": "¹⁷O", "count": 1, "role": "the one with the most spin in HSE06", "place_Å": "1.47 -0.36 -2.13", "neighbours": "1 Sn at 2.17 Å and 2 Hf at 2.18 to 2.24 Å", "spin_on_each_atom": {"HSE06": 0.799, "DD-PBE0": 0.775, "r²SCAN": 0.61, "PBEsol": 0.44}, "spin_in_its_sphere_in_HSE06": {"s": 0.012, "p": 0.644}, "isotropic_a_MHz": {"HSE06": -47.6, "DD-PBE0": -44.1, "r²SCAN": -73.1, "PBEsol": -17.3}, "core's_part_of_a_in_HSE06_MHz": 102, "axial_b_MHz": {"HSE06": -119, "DD-PBE0": -116, "r²SCAN": -92.5, "PBEsol": -64.4}, "principal_values_in_HSE06_MHz": [-286, 72.9, 70.8], "axis_of_b_in_HSE06": "0.49 0.62 -0.61", "quadrupole_coupling_eQVzz/h_MHz": {"HSE06": -13.1, "DD-PBE0": -12.6, "r²SCAN": -9.17, "PBEsol": -5.26}, "η_in_HSE06": 0.33}, {"nucleus": "¹⁷O", "count": 1, "place_Å": "1.83 0.38 -4.64", "from_the_nearest_atom_with_the_most_spin_Å": 2.65, "neighbours": "3 Hf at 2.04 to 2.19 Å", "spin_on_each_atom": {"HSE06": 0.084, "DD-PBE0": 0.09, "r²SCAN": 0.106, "PBEsol": 0.102}, "spin_in_its_sphere_in_HSE06": {"s": 0.002, "p": 0.076}, "isotropic_a_MHz": {"HSE06": -14.6, "DD-PBE0": -14.0, "r²SCAN": -18.4, "PBEsol": -8.2}, "core's_part_of_a_in_HSE06_MHz": 12.3, "axial_b_MHz": {"HSE06": -14.5, "DD-PBE0": -15.4, "r²SCAN": -17.5, "PBEsol": -15.7}, "principal_values_in_HSE06_MHz": [-43.6, -0.4, 0.14], "axis_of_b_in_HSE06": "-0.19 0.10 0.98", "quadrupole_coupling_eQVzz/h_MHz": {"HSE06": -1.91, "DD-PBE0": -1.99, "r²SCAN": -2.02, "PBEsol": -1.67}, "η_in_HSE06": 0.82}, {"nucleus": "¹⁷O", "count": 1, "place_Å": "1.92 -2.95 -1.06", "from_the_nearest_atom_with_the_most_spin_Å": 2.83, "neighbours": "3 Hf at 2.03 to 2.16 Å", "spin_on_each_atom": {"HSE06": 0.043, "DD-PBE0": 0.046, "r²SCAN": 0.059, "PBEsol": 0.06}, "spin_in_its_sphere_in_HSE06": {"s": 0.001, "p": 0.039}, "isotropic_a_MHz": {"HSE06": -6.44, "DD-PBE0": -6.11, "r²SCAN": -8.88, "PBEsol": -3.39}, "core's_part_of_a_in_HSE06_MHz": 6.41, "axial_b_MHz": {"HSE06": -7.66, "DD-PBE0": -8.14, "r²SCAN": -9.92, "PBEsol": -9.43}, "principal_values_in_HSE06_MHz": [-21.8, 1.41, 1.03], "axis_of_b_in_HSE06": "-0.43 0.90 0.02", "quadrupole_coupling_eQVzz/h_MHz": {"HSE06": -1.17, "DD-PBE0": -1.18, "r²SCAN": -1.2, "PBEsol": -1.02}, "η_in_HSE06": 0.61}, {"nucleus": "¹⁷O", "count": 1, "place_Å": "0.98 0.31 0.44", "from_the_nearest_atom_with_the_most_spin_Å": 2.7, "neighbours": "2 Sn at 2.05 to 2.10 Å and 1 Hf at 2.10 Å", "spin_on_each_atom": {"HSE06": 0.041, "DD-PBE0": 0.046, "r²SCAN": 0.072, "PBEsol": 0.08}, "spin_in_its_sphere_in_HSE06": {"s": 0.001, "p": 0.038}, "isotropic_a_MHz": {"HSE06": -5.16, "DD-PBE0": -4.97, "r²SCAN": -9.13, "PBEsol": -3.69}, "core's_part_of_a_in_HSE06_MHz": 6.25, "axial_b_MHz": {"HSE06": -7.7, "DD-PBE0": -8.47, "r²SCAN": -12.3, "PBEsol": -12.6}, "principal_values_in_HSE06_MHz": [-20.6, 2.75, 2.33], "axis_of_b_in_HSE06": "-0.25 0.49 0.84", "quadrupole_coupling_eQVzz/h_MHz": {"HSE06": 3.55, "DD-PBE0": 3.44, "r²SCAN": 2.72, "PBEsol": 2.58}, "η_in_HSE06": 0.91}, {"nucleus": "¹⁷⁷Hf", "count": 1, "place_Å": "3.24 -1.59 -1.80", "from_the_nearest_atom_with_the_most_spin_Å": 2.18, "neighbours": "7 O at 2.03 to 2.21 Å", "spin_on_each_atom": {"HSE06": -0.012, "DD-PBE0": -0.012, "r²SCAN": -0.012, "PBEsol": -0.008}, "spin_in_its_sphere_in_HSE06": {"p": -0.001, "d": -0.012}, "isotropic_a_MHz": {"HSE06": -16.4, "DD-PBE0": -16.0, "r²SCAN": -14.6, "PBEsol": -10.5}, "axial_b_MHz": {"HSE06": -0.68, "DD-PBE0": -0.65, "r²SCAN": -0.53, "PBEsol": -0.31}, "principal_values_in_HSE06_MHz": [-17.7, -16.2, -15.2], "axis_of_b_in_HSE06": "0.80 -0.59 -0.05"}, {"nucleus": "¹⁷⁷Hf", "count": 1, "place_Å": "0.62 -1.16 -4.04", "from_the_nearest_atom_with_the_most_spin_Å": 2.24, "neighbours": "7 O at 2.04 to 2.24 Å", "spin_on_each_atom": {"HSE06": -0.013, "DD-PBE0": -0.012, "r²SCAN": -0.012, "PBEsol": -0.008}, "spin_in_its_sphere_in_HSE06": {"p": -0.001, "d": -0.012}, "isotropic_a_MHz": {"HSE06": -14.5, "DD-PBE0": -14.2, "r²SCAN": -13.5, "PBEsol": -10.3}, "axial_b_MHz": {"HSE06": -0.71, "DD-PBE0": -0.69, "r²SCAN": -0.59, "PBEsol": -0.36}, "principal_values_in_HSE06_MHz": [-15.9, -14.2, -13.4], "axis_of_b_in_HSE06": "0.35 0.56 0.75"}], "agreement_between_methods": {"about": "Each is against HSE06. The overlap is 1 − Σ|s − s′|/Σ(|s| + |s′|) over all atoms, and is 1 where their spins are the same. The counts and the mean are over the shells above that have a principal value of 5 MHz or more in HSE06, and the mean is of the changes' sizes, in the principal value whose axis lies nearest to that of HSE06's largest. DD-PBE0 has nearly HSE06's share of exact exchange in this host, so their agreement is little test.", "DD-PBE0": {"overlap_of_the_atoms'_spins": 0.98, "shells_with_the_same_sign_of_a": "8 of 8", "same_strongest_shell": true, "mean_change_in_the_largest_principal_value_percent": 4}, "r²SCAN": {"overlap_of_the_atoms'_spins": 0.81, "shells_with_the_same_sign_of_a": "8 of 8", "same_strongest_shell": true, "mean_change_in_the_largest_principal_value_percent": 32}, "PBEsol": {"overlap_of_the_atoms'_spins": 0.65, "shells_with_the_same_sign_of_a": "8 of 8", "same_strongest_shell": true, "mean_change_in_the_largest_principal_value_percent": 35}}, "host_crystal": {"space_group": "P2_1/c", "primitive_cell_Å": ["5.1136 0.0000 -0.0068", "0.0000 5.1816 0.0000", "-0.8647 0.0000 5.2237"], "supercell_matrix": [[-1, 2, -1], [1, 2, 1], [2, -1, -1]], "nearest_image_Å": 12.4}, "run_times": ["a rough start in PBEsol or PBEsol+U, an HSE06 relaxation, and the couplings in HSE06 and then in the three other methods, in VASP (144 atoms): 10,832 s on 16 vCPUs (AMD EPYC)."]}